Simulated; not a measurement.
{"formula": "Rb2KRhF6", "space_group": "I4/m", "property": "band gap", "method": {"name": "HSE06, without phonons or spin–orbit coupling, but for the values that name the coupling", "program": "dft", "known_error": "In our tests on 13 compounds of Ru, Rh or Os without moments, to which it gave under 2.3 eV, HSE06's gap was always wider than the measured one, by 0.35 eV on average."}, "notes": ["If this gap lies between the filled and the empty d levels of Rh, excitations within that shell can absorb light far below it.", "Coordinates of k are in the reciprocal axes of the conventional cell."], "values": {"band_gap_eV": 4.68, "gap_type": "indirect, but nearly direct", "valence_top_at": "zone-boundary point k = (0.5, 0.5, 0.5)", "conduction_bottom_at": "zone-boundary point k = (0, 0, 1)", "least_direct_gap_eV": 4.69, "least_direct_gap_at": "zone-boundary point k = (0, 0, 1)", "band_gap_with_spin_orbit_eV": 4.58}, "structure": {"cell": {"a": 6.253, "c": 8.983}, "sites": [["Rb", "4d", 0, 0.5, 0.25], ["K", "2a", 0, 0, 0], ["Rh", "2b", 0, 0, 0.5], ["F", "4e", 0, 0, 0.2789], ["F", "8h", 0.2371, 0.3225, 0]], "relaxed_in": "r²SCAN", "starting_structure": "a calculated one from the Alexandria database"}, "ground_state": {"method": "r²SCAN", "program": "dft", "energy_above_hull_meV_per_atom": 0, "band_gap_eV": 2.78, "magnetic_order": "none"}, "notes_on_the_results": {"notes": ["The gap with spin–orbit coupling is HSE06's, less the 0.10 eV that the coupling takes from the gap in r²SCAN on this structure."]}, "run_times": {"this_property": ["HSE06 single point with band energies (10 atoms, 4×4×4 k-mesh, bands at 3 k-points): 21 s on 16 vCPUs (Intel Xeon).", "r²SCAN+SOC single point with band energies (10 atoms, 4×4×4 k-mesh, with a search for the band edges over many further k-points): 8 s on 16 vCPUs (Intel Xeon).", "Together these used 7.7 vCPU-minutes.", "Of these, the runs added for a study of the band edges with spin–orbit coupling (methods run: r²SCAN+SOC) used 2.1 vCPU-minutes.", "A calculation may also rest on runs that weren't added for it."]}}